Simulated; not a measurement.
{"formula": "Cd(H2PO4)2·2H2O", "space_group": "P2_1/c", "property": "effective masses", "method": {"name": "r²SCAN+rVV10 without spin–orbit coupling or phonons, as the bare bands' conductivity masses, averaged over each edge's carriers at 300 K", "program": "The DFT code and BoltzTraP2 26.3.1", "known_error": "We have no test on bands as narrow as its holes', whose masses depend strongly on the functional, and whose real carriers often hop as small polarons, while in our tests the electrons' masses of 12 semiconductors were 8% off HSE06's."}, "notes": ["The layers lie in the bc plane.", "A carrier's mass is the harmonic mean over directions.", "The distance to the next band is the least at one k-point, among the states within 0.1 eV of the edge.", "Values are capped at 50 mₑ. A heavier mass is only rough, and the interpolation's noise can make it far too light.", "The remaining notes are on the crystal's structure and ground state.", "The gap in r²SCAN+rVV10 is typically 20 to 30% too narrow, by our tests."], "values": {"electron_mass_mₑ": 0.53, "electron_masses_by_direction_mₑ": {"along b": 0.48, "at 9° from c": 0.53, "at 9° from the normal to the bc plane": 0.59}, "electron_mass_within_layers_mₑ": 0.51, "electron_density_of_states_mass_mₑ": 0.53, "effective_density_of_conduction_states_at_300_K_per_cm3": 9.6e+18, "conduction_bottom_at": "Γ", "distance_to_the_next_conduction_band_eV": 1.35, "hole_mass_mₑ": 7.4, "hole_masses_by_direction_mₑ": {"along b": 4.2, "at 9° from c": 6.6, "at 9° from the normal to the bc plane": "over 50"}, "hole_mass_within_layers_mₑ": 5.2, "hole_density_of_states_mass_mₑ": 13, "effective_density_of_valence_states_at_300_K_per_cm3": 1.2e+21, "valence_top_at": "Γ", "distance_to_the_next_valence_band_eV": 0.0}, "structure": {"cell": {"a": 5.278, "b": 10.446, "c": 8.82, "beta": 125.3}, "sites": [["Cd", "2a", 0, 0, 0], ["H", "4e", 0.1315, 0.2272, 0.5193], ["H", "4e", 0.3702, 0.5792, 0.31], ["H", "4e", 0.3799, 0.0449, 0.7125], ["H", "4e", 0.4272, 0.6058, 0.0808], ["P", "4e", 0.0847, 0.7175, 0.8304], ["O", "4e", 0.043, 0.1765, 0.866], ["O", "4e", 0.1491, 0.6403, 0.3646], ["O", "4e", 0.1587, 0.1784, 0.6278], ["O", "4e", 0.3852, 0.6363, 0.9609], ["O", "4e", 0.5141, 0.0378, 0.2351]], "relaxed_in": "r²SCAN+rVV10", "starting_structure": "a calculated one from the Materials Project"}, "ground_state": {"method": "r²SCAN+rVV10", "program": "dft", "energy_above_hull_meV_per_atom": 0, "magnetic_order": "none"}, "notes_on_the_results": {"notes": ["Holes, whose edge lies at Γ: 4.24 mₑ along b, 6.58 at 9° from c and 60 at 9° from the normal to the bc plane, with a harmonic mean of 7.42. Within the layers the mass runs from 4.24 mₑ along b to 6.71 along c, with a harmonic mean of 5.20. Their density-of-states mass, with all bands and valleys, is 13.4 mₑ. At the edge's own wavevector, the next band lies 0.21 eV lower. Among the states within 0.1 eV of the edge, that vertical distance falls to zero."]}, "run_times": {"this_property": ["r²SCAN+rVV10 single point with band energies, 5 runs (42 atoms, 36 k-points): from 14 s (bands at 52 k-points) to 58 s (bands at 320 k-points) on 16 vCPUs (AMD EPYC), summing to 2.6 min.", "BoltzTraP2, band interpolation and Boltzmann transport (42 atoms, 7 bands, 562 irreducible k-points): 6 s on 4 vCPUs (AMD EPYC).", "Together these used 42 vCPU-minutes."]}}